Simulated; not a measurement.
{"guest": "Ti", "face": "Ru(10-11)", "about": "Ti in place of Ru, from the face inwards. That bears on whether it gathers at the face of a growing film of Ru, or is buried in it. The face was cut from the crystal with a = 2.71, c = 4.28 Å.", "method": "Plane-wave PAW DFT in VASP 6.6.1, with its usual datasets at 450 eV. rev-vdW-DF2 made the structures, from the proposals of the learned potential PET-MAD. RPBE, BEEF-vdW and r²SCAN+rVV10 are single points on those, with all lengths scaled to each one's own lattice. The face is an ideal one, in a small cell with no other defect, and energies are electronic unless they say otherwise. The slab is Ru60, 10.5 Å thick with its lowest 20 atoms held, in a cell of 0.66 nm² by 24.1 Å. Its k-mesh is 3×3 for structures and 4×4 shifted for energies, which are extrapolated from a Gaussian smearing of 0.2 eV, and have a dipole correction. The slab's runs have no spin, and each state was tested for a magnet from one start in rev-vdW-DF2. Against rev-vdW-DF2's, lengths are +0.9% in RPBE, +0.8% in BEEF-vdW, -0.3% in r²SCAN+rVV10. The guest is counted from solid Ti, and the atom that it replaces from solid Ru.", "search": "One Ru atom was replaced in each of 4 of its planes. At each site, PET-MAD relaxed 32 starts up to 1.5 Å off the site, and DFT the lowest one or two that stayed within 2.4 Å of it and left the other atoms on theirs. Any structure in which whole planes of the film had slid was set aside, even if lower, since these values are for the unfaulted film. The guest may be lower between the atoms, on top of the face, or where a neighbour has filled the site, none of which is sought here, and nor is any barrier.", "known_errors": ["Our check against measurements, mostly quoted ones, had only lone atoms in pure metals, with no halogen and only two on a lattice site. It added the interstitials' zero-point energies. For the deepest H's energy against the enthalpy of solution in the bulk, in 14 cases (H), rev-vdW-DF2 was off by a mean 0.11 eV (24% of their mean size), and by 21% in the changes between them, which met our mark. The first figure is 42% in RPBE, 52% in BEEF-vdW and 23% in r²SCAN+rVV10. For the face's state against the deepest, beside the enthalpy of segregation, in 15 cases (C, S, Si and H), rev-vdW-DF2 was off by a mean 0.29 eV (23% of their mean size), and by 56% in the changes between them, which missed our mark. The first figure is 25% in RPBE, 25% in BEEF-vdW and 30% in r²SCAN+rVV10. Those on a lattice site were off by 0.70 eV (50%) and 0.75 eV (79%), against measurements that we had marked beforehand as weak.", "In random samples, the differences between a case's states and tops moved by a mean 0.01 eV (1% of their mean size) and at most 0.10 eV, in 174 cases, with two more k-points each way in rev-vdW-DF2. Lone atoms' formation energies then moved by a mean 0.01 eV (1% of their mean size) and at most 0.14 eV, in 171 cases. The Bader charges' grid wasn't tested.", "Our DFT code, a second code with its own datasets, differed on the energies between states and tops by a mean 0.02 eV (1% of their mean size) and at most 0.14 eV, in 122 cases, and in r²SCAN+rVV10 by a mean 0.02 eV (1% of their mean size) and at most 0.15 eV, in 122 cases. It didn't repeat the formation energies.", "On lattice sites, a larger slab moved those differences in rev-vdW-DF2 by a mean 0.11 eV (13% of their mean size) and at most 0.53 eV, in 18 cases, and the formation energies by a mean 0.09 eV (5% of their mean size) and at most 0.59 eV, in 20 cases.", "Between the atoms, a larger slab moved those differences in rev-vdW-DF2 by a mean 0.08 eV (4% of their mean size) and at most 0.37 eV, in 9 cases, and the formation energies by a mean 0.05 eV (4% of their mean size) and at most 0.20 eV, in 9 cases.", "With three times the starts, on the same potential, 1 of 119 states and 1 of 15 tops were new or over 0.05 eV lower."], "sites": [{"site_under_the_outermost_atoms_Å": 0.0, "the_guest_lies": "in the site", "formation_energy_eV": {"rev-vdW-DF2": -1.49, "RPBE": -1.33, "BEEF-vdW": -1.36, "r²SCAN+rVV10": -1.57, "range": "0.24 eV, 17% of their mean size", "signs": "agree"}, "energy_over_that_at_4.4_Å_eV": {"rev-vdW-DF2": -0.4, "RPBE": -0.29, "BEEF-vdW": -0.27, "r²SCAN+rVV10": -0.41, "range": "0.14 eV, 41% of their mean size", "signs": "agree"}, "in_rev-vdW-DF2": {"move_off_the_site_Å": 0.22, "height_over_the_clean_face's_outermost_atoms_Å": 0.16, "nearest_neighbours_Å": {"Ru": [2.58, 2.72, 2.72, 2.72, 2.72, 2.73, 2.76, 2.76]}, "bader_charge_e": 1.2, "largest_move_of_a_film_atom_Å": 0.04, "it_and_its_neighbours_Å": "Ti 0.00 0.00 0.16; Ru 1.48 2.06 -0.30; Ru 1.68 0.00 -1.97; Ru -0.54 1.60 -1.97; Ru 2.11 -1.72 0.00; Ru -2.30 1.45 0.00; Ru -0.73 -1.01 -2.26; Ru -0.28 -2.71 -0.30; Ru -2.48 -1.12 -0.30"}}, {"site_under_the_outermost_atoms_Å": 0.3, "the_guest_lies": "in the site", "formation_energy_eV": {"rev-vdW-DF2": -1.31, "RPBE": -1.18, "BEEF-vdW": -1.21, "r²SCAN+rVV10": -1.38, "range": "0.20 eV, 16% of their mean size", "signs": "agree"}, "energy_over_that_at_4.4_Å_eV": {"rev-vdW-DF2": -0.21, "RPBE": -0.14, "BEEF-vdW": -0.12, "r²SCAN+rVV10": -0.22, "range": "0.10 eV, 58% of their mean size", "signs": "agree"}, "in_rev-vdW-DF2": {"move_off_the_site_Å": 0.23, "height_over_the_clean_face's_outermost_atoms_Å": -0.14, "nearest_neighbours_Å": {"Ru": [2.54, 2.65, 2.65, 2.71, 2.71, 2.73, 2.73, 2.84, 2.84]}, "bader_charge_e": 1.22, "largest_move_of_a_film_atom_Å": 0.07, "it_and_its_neighbours_Å": "Ti 0.00 0.00 -0.14; Ru -1.48 -2.06 0.01; Ru -1.89 -0.31 -1.96; Ru 0.31 -1.89 -1.96; Ru 2.44 1.18 0.01; Ru 0.34 2.69 0.01; Ru 2.33 -1.42 -0.29; Ru -2.09 1.76 -0.29; Ru 1.83 0.25 -2.29; Ru -0.34 1.82 -2.29"}}, {"site_under_the_outermost_atoms_Å": 2.3, "the_guest_lies": "in the site", "formation_energy_eV": {"rev-vdW-DF2": -1.37, "RPBE": -1.3, "BEEF-vdW": -1.36, "r²SCAN+rVV10": -1.45, "range": "0.15 eV, 11% of their mean size", "signs": "agree"}, "energy_over_that_at_4.4_Å_eV": {"rev-vdW-DF2": -0.27, "RPBE": -0.26, "BEEF-vdW": -0.27, "r²SCAN+rVV10": -0.29, "range": "0.03 eV, 11% of their mean size", "signs": "agree"}, "in_rev-vdW-DF2": {"move_off_the_site_Å": 0.05, "height_over_the_clean_face's_outermost_atoms_Å": -2.22, "nearest_neighbours_Å": {"Ru": [2.5, 2.64, 2.64, 2.64, 2.64, 2.67, 2.71, 2.71, 2.72, 2.72, 2.79, 2.79]}, "bader_charge_e": 1.29, "largest_move_of_a_film_atom_Å": 0.05, "it_and_its_neighbours_Å": "Ti 0.00 0.00 -2.22; Ru 0.65 0.90 0.02; Ru 0.48 -1.69 -0.26; Ru -1.76 -0.08 -0.26; Ru 0.21 2.62 -1.96; Ru 2.42 1.03 -1.96; Ru -1.55 -2.15 -1.95; Ru 0.23 -2.01 -4.03; Ru -1.98 -0.43 -4.03; Ru -2.21 1.59 -2.26; Ru 2.21 -1.59 -2.26; Ru 1.77 0.13 -4.38; Ru -0.44 1.72 -4.38"}}, {"site_under_the_outermost_atoms_Å": 4.4, "the_guest_lies": "in the site", "formation_energy_eV": {"rev-vdW-DF2": -1.09, "RPBE": -1.04, "BEEF-vdW": -1.1, "r²SCAN+rVV10": -1.16, "range": "0.12 eV, 11% of their mean size", "signs": "agree"}, "in_rev-vdW-DF2": {"move_off_the_site_Å": 0.02, "height_over_the_clean_face's_outermost_atoms_Å": -4.36, "nearest_neighbours_Å": {"Ru": [2.65, 2.65, 2.66, 2.66, 2.67, 2.67, 2.72, 2.72, 2.72, 2.73, 2.76, 2.76]}, "bader_charge_e": 1.28, "largest_move_of_a_film_atom_Å": 0.03, "it_and_its_neighbours_Å": "Ti 0.00 0.00 -4.36; Ru 2.42 1.03 -4.01; Ru 0.21 2.62 -4.01; Ru 0.64 0.90 -1.94; Ru -1.54 -2.14 -4.02; Ru -1.99 -0.44 -6.08; Ru 0.21 -2.03 -6.08; Ru -0.45 1.70 -6.43; Ru 1.75 0.12 -6.43; Ru -2.22 1.58 -4.36; Ru 2.20 -1.61 -4.36; Ru 0.43 -1.73 -2.26; Ru -1.78 -0.14 -2.26"}}], "run_times": ["rev-vdW-DF2 single points on a crystal at several volumes in VASP, 2 runs (2 atoms): 370 to 539 s each on 16 vCPUs (AMD EPYC).", "RPBE single points on a crystal at several volumes in VASP, 2 runs (2 atoms): 45 to 63 s each on 16 vCPUs (AMD EPYC).", "BEEF-vdW single points on a crystal at several volumes in VASP, 2 runs (2 atoms): 384 to 542 s each on 16 vCPUs (AMD EPYC).", "r²SCAN+rVV10 single points on a crystal at several volumes in VASP, 2 runs (2 atoms): 132 to 160 s each on 16 vCPUs (AMD EPYC).", "a search with the learned potential PET-MAD, 5 runs (60 atoms): 32 to 58 s each on 16 vCPUs (AMD EPYC, Intel Xeon).", "rev-vdW-DF2 relaxation of a slab in VASP, with the learned potential PET-MAD choosing the steps, 6 runs (60 atoms): 1,399 to 1,869 s each on 16 vCPUs (AMD EPYC, Intel Xeon).", "rev-vdW-DF2 single point on a slab in VASP, with Bader's charges by critic2, 5 runs (60 atoms): 731 to 1,501 s each on 16 vCPUs (AMD EPYC, Intel Xeon).", "RPBE, BEEF-vdW and r²SCAN+rVV10 single points on a slab in VASP, 5 runs (60 atoms): 4,586 to 10,550 s each on 16 vCPUs (AMD EPYC, Intel Xeon).", "rev-vdW-DF2 test for spin in VASP, 5 runs (60 atoms): 2,128 to 11,811 s each on 16 vCPUs (AMD EPYC, Intel Xeon)."]}